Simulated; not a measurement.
{"formula": "SrRu2B2", "space_group": "I4/mmm", "property": "relaxed structure and formation energy", "method": {"name": "r²SCAN", "program": "dft", "known_error": "On alloys and other crystals with few anions or none in our tests, it missed measured formation enthalpies by 0.05 eV per atom and volumes by 1.5% on average. Its competing phases and elements may have used one too. Put on one zero, their energies agreed within 0.13 meV per atom in nine of ten, but about one magnetic run in fifty ended in another state."}, "notes": ["A learned potential took the relaxation's first steps, and DFT finished it. No distortion of lower symmetry was looked for, except any that an order of spins or orbitals brings, so the crystal may be unstable against one.", "The hull is built from a list of measured and predicted phases of these elements, in the same method. Most of those were relaxed by a learned potential and then loosely by DFT, which in a few left the potential's cell as it was.", "In our tests the cohesive energies of 22 transition metals missed by 0.4 eV per atom on average, and a compound carries its elements' errors in proportion.", "The states at the Fermi level are averaged over about 0.1 eV.", "Our list of phases has no other structure of this formula, so none was compared."], "structure": {"cell": {"a": 4.007, "c": 10.434}, "sites": [["Sr", "2a", 0, 0, 0], ["Ru", "4d", 0, 0.5, 0.25], ["B", "4e", 0, 0, 0.3068]], "relaxed_in": "r²SCAN", "before_relaxation": {"source": "a calculated one, made by putting other elements into a structure from the Materials Project or the Crystallography Open Database and relaxing it with the learned potential PET-OMat", "space_group": "I4/mmm", "cell": {"a": 4.029, "c": 10.501}, "sites": [["Sr", "2a", 0, 0, 0], ["Ru", "4d", 0, 0.5, 0.25], ["B", "4e", 0, 0, 0.3051]]}}, "values": {"formation_energy_eV_per_atom": -0.405, "energy_above_hull_meV_per_atom": 0, "cohesive_energy_eV_per_atom": 5.76, "band_gap_eV": 0.0, "states_at_fermi_level_per_eV_per_atom": 0.42, "unenhanced_sommerfeld_coefficient_mJ_per_K2_per_mol_of_atoms": 0.99, "density_g_per_cm3": 6.17, "volume_Å3_per_atom": 16.75, "magnetic_order": "none", "dimensions_of_bonding": 3, "is_polar": false, "nearest_neighbours_Å": {"Ru–B": 2.09, "Sr–B": 3.2}, "neighbours": {"Sr": "10 B (2 at 3.20 and 8 at 3.48 Å), 8 Ru at 3.29 Å and 4 Sr at 4.01 Å", "Ru": "4 B at 2.09 Å, 4 Ru at 2.83 Å and 4 Sr at 3.29 Å", "B": "4 Ru at 2.09 Å and 5 Sr (1 at 3.20 and 4 at 3.48 Å)"}, "lowest_mixture_of_other_formulas": [{"formula": "Sr2Ru7B8", "space_group": "P4_2/m", "share_of_atoms": 0.567, "formation_energy_eV_per_atom": -0.43, "structure_is_from": "the Materials Project"}, {"formula": "SrRuB", "space_group": "P4/nmm", "share_of_atoms": 0.4, "formation_energy_eV_per_atom": -0.34, "structure_is_from": "Alexandria"}, {"formula": "Ru", "share_of_atoms": 0.033}], "energy_above_that_mixture_meV_per_atom": -25}, "notes_on_the_results": {"notes": ["The formation energy is relative to fcc Sr (ferromagnetic in r²SCAN, unlike the real metal; the moments lower it by about 8 meV per atom), hcp Ru and α-rhombohedral B.", "The relaxed crystal is itself among the listed phases, one from Alexandria.", "No lower state came from starting with parallel or opposed spins. The first, coarse run had moments, which died in the relaxation."]}, "run_times": {"relaxation_and_ground_state": ["The learned potential PET-MAD, first guess at the structure, which DFT may not use (5 atoms): 11 s on 4 vCPUs (Intel Xeon).", "r²SCAN single point, 12 runs: from 5 s (5 atoms, 392 k-points, light settings) to 17 s (10 atoms, 200 k-points, spin-polarised, light settings) on 4 vCPUs (AMD EPYC), summing to 2.0 min.", "r²SCAN relaxation, 2 runs (5 atoms, 512 k-points, spin-polarised, 6 steps): 15 s each on 4 vCPUs (AMD EPYC).", "r²SCAN single point with band energies (5 atoms, 512 k-points, bands at 284 k-points): 14 s on 4 vCPUs (AMD EPYC).", "Together these used 12 vCPU-minutes."]}}